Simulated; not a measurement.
{"formula": "Sr3Te2S", "space_group": "I4/mmm", "property": "point defect", "of": {"defect": "V on Sr's site", "site_is_one_of": [["Sr", "2a", 0, 0, 0], ["Sr", "4e", 0, 0, 0.3433]]}, "method": {"name": "r²SCAN+rVV10 supercell at one k-point, searched from several starting structures in PBEsol, corrected for its size, and set against HSE06's band edges", "program": "VASP 6.6.1, with our DFT code for the band edges and the permittivity, and pydefect 0.10.1 for the correction", "known_error": "Twenty-nine levels of Ti to Cu, nearly all in tetrahedral semiconductors, were 0.2 eV from measured ones on average, but both in gaps of over 3.5 eV were 0.8 too high; formation energies were 0.5 eV off for Schottky and Frenkel pairs, nearly all in halides, and a like calculation of neutral oxygen vacancies was 0.8 eV off."}, "notes": ["Charges from +3 to −3 were calculated, in a supercell of 54 atoms whose images lie 13.7 Å apart. There, at one mean-value k-point, away from Γ, VASP relaxed 38 defect structures with PBEsol, and then, with r²SCAN+rVV10, the best at each charge that the defect held. A relaxation stops, often at its first step in the second functional, once it is predicted to gain under 4 meV more in the first or 8 meV in the second, and that gain is counted. One that runs out of steps may have up to 50 meV left. The size correction (after Kumagai and Oba) uses a static permittivity of 10.3 to 15.3 by axis.", "Only the nearest neighbours are listed, so longer bonds may be left out.", "The remaining notes are on the crystal's structure and ground state.", "The gap in r²SCAN+rVV10 is typically 20 to 30% too narrow, by our tests.", "With spin–orbit coupling a gap in r²SCAN+rVV10 is usually too narrow, so it needn't be nearer the real one than the gap without."], "caution": "Some of these results are doubtful; see the notes after them.", "values": {"stable_charges": null, "transition_levels": null, "formation_energy_with_fermi_level_at_valence_band_top_eV": null, "formation_energy_with_fermi_level_in_mid_gap_eV": null}, "structure": {"cell": {"a": 4.589, "c": 19.305}, "sites": [["Sr", "2a", 0, 0, 0], ["Sr", "4e", 0, 0, 0.3433], ["Te", "4e", 0, 0, 0.168], ["S", "2b", 0, 0, 0.5]], "relaxed_in": "r²SCAN+rVV10", "starting_structure": "a calculated one from the Alexandria database"}, "ground_state": {"method": "r²SCAN+rVV10", "program": "our DFT code", "energy_above_hull_meV_per_atom": 64, "magnetic_order": "none"}, "notes_on_the_results": {"notes": ["The band edges are HSE06's, by our DFT code, 2.5 eV apart. Aligned by the mean electrostatic potential, HSE06's valence-band top lies 0.28 eV below r²SCAN+rVV10's, and its conduction-band bottom 0.15 eV above r²SCAN+rVV10's, whose gap is 2.07 eV with the supercell's settings. These values leave out spin–orbit coupling, which narrows the ground state's gap by 0.26 eV. Unless it is said below, a deep level stays put while those edges move, so its depth changes by that edge's shift.", "The defect's levels aren't settled, since at a charge of +3 and +1 a run didn't finish or didn't settle.", "The study goes on without counting those runs of the defect, so none of the numbers below is settled. As the Fermi level rises through the gap, the defect's charge goes from +2 to +1, then 0, then −1. (+2/+1) lies 0.04 eV above the valence-band top and 2.47 eV below the conduction-band bottom. (+1/0) lies 1.01 eV above the valence-band top and 1.50 eV below the conduction-band bottom. (0/−1) lies 2.43 eV above the valence-band top and 0.07 eV below the conduction-band bottom.", "At a charge of +2, with one unpaired electron and 85% of the atoms' spin on one V, it has 2 S at 2.23 Å and 2 Te at 2.63 Å, where Sr had 2 Te at 3.24 Å and 4 S at 3.24 Å (of which 2 S are now 4.67 Å away), and lies 1.3 Å off the site, and 2 Te atoms have moved 1.0 Å towards the defect's site. At a charge of +1, with two unpaired electrons and 93% of the atoms' spin on one V, it has 2 S at 2.33 Å and 2 Te at 2.72 Å, where Sr had 2 Te at 3.24 Å and 4 S at 3.24 Å (of which 2 S are now 4.62 Å away), and lies 1.2 Å off the site, and 2 Te atoms have moved 0.8 Å towards the defect's site. At a charge of 0, with three unpaired electrons and 97% of the atoms' spin on one V, it has 2 S at 2.52 Å and 2 Te at 2.91 Å, where Sr had 2 Te at 3.24 Å and 4 S at 3.24 Å (of which 2 S are now 4.41 Å away), and lies 1.1 Å off the site. At a charge of −1, with four unpaired electrons and 94% of the atoms' spin on one V, it has 2 S at 2.65 Å and 2 Te at 3.00 Å, where Sr had 2 Te at 3.24 Å and 4 S at 3.24 Å (of which 2 S are now 4.55 Å away), and lies 1.2 Å off the site.", "Formation energy, not settled: 1.59 eV with the Fermi level in mid-gap (0.55 eV at the valence-band top and 1.51 eV at the conduction-band bottom), under the conditions of growth that favour the defect most, with chemical potentials, counted from the elements at 0 K, of 0.00 eV for V and −2.30 eV for Sr, in equilibrium with solid SrS from the Materials Project and solid VS from the Materials Project. These energies put the crystal 64 meV per atom above its competing phases of other formulas, so it is taken as level with them, which narrows the chemical potentials' range or fixes them.", "At a charge of +1 the defect can capture an electron from the conduction-band bottom, which frees 1.50 eV. Its luminescence isn't settled, since its levels aren't, so these numbers are only for information. The atoms then move, by 6.2 amu^½ Å in mass-weighted distance, and give 0.70 eV to phonons, so the emission peaks at 0.80 eV. Of that relaxation, 0.20 eV is the correction for the cell's size, mostly for the ions' polarisation beyond it. The motion and its forces are only those within the cell. By the forces that set off that motion, the phonons' mean energy is 23 meV, and so the Huang–Rhys factor is 30. That makes the band 0.30 eV wide at half its height in the cold, and 0.46 eV at 300 K. The two states' parabolas cross 0.23 eV up, which is the classical barrier to capture without light. Any error in HSE06's gap passes into these energies.", "At a charge of +3 and +1 at least one starting structure didn't settle, or rearranged the whole cell, and is left out. It didn't settle on every site, so a lower one may have been missed. Where V has a partly filled d or f shell, its levels are less sure, since r²SCAN misplaces such a shell. That near the valence-band top, and at so high a charge, (+2/+1) may not lie in the gap at all, given the error of the correction for the cell's size."]}, "run_times": {"this_property": ["Our DFT code, r²SCAN single point, 2 runs (6 atoms): 5 s (75 k-points) and 7 s (243 k-points) on 4 vCPUs (AMD EPYC).", "Our DFT code, r²SCAN single point with band energies, 4 runs (6 atoms): from 5 s (75 k-points, bands at 6 k-points) to 10 s (75 k-points, bands at 50 k-points) on 4 vCPUs, summing to 30 s.", "Our DFT code, HSE06 single point with band energies (6 atoms, 75 k-points, bands at 3 k-points): 66 s on 16 vCPUs (Intel Xeon).", "Our DFT code, r²SCAN DFPT Γ-point phonons, permittivity and Born charges with their ground state (6 atoms, 72 k-points, further k-points of its own for the field's response): 26 s on 16 vCPUs (Intel Xeon).", "pydefect, finite-size charge corrections, 37 runs: 1 to 3 s each on 4 vCPUs, summing to 89 s.", "Its runs, timed or not, include those on the perfect crystal, and any on an element, but not those behind its hull of competing phases."]}}